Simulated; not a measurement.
{"formula": "KSbIF3", "space_group": "P-1", "property": "relaxed structure and formation energy", "method": {"name": "r²SCAN", "program": "our DFT code", "known_error": "On oxides and halides in our tests, it missed measured formation enthalpies by 0.07 eV per atom and volumes by 1% on average. Its competing phases and elements may have used any of our builds. Put on one zero, their energies agreed within 0.13 meV per atom in nine of ten, but about one magnetic run in fifty ended in another state."}, "notes": ["A learned potential took the relaxation's first steps, and DFT finished it. No distortion of lower symmetry was looked for, except any that an order of spins or orbitals brings, so the crystal may be unstable against one.", "The values with spin–orbit coupling rest on a further run, with no atom moved. All the others leave it out. In our tests on six compounds, our DFT code and VASP differed by 0.01 eV per atom on average in the coupling's effect on the formation energy.", "The hull is built from a list of measured and predicted phases of these elements, in the same method. Most of those were relaxed by a learned potential and then loosely by DFT, which in a few left the potential's cell as it was.", "A label such as F1 counts that element's sites, in the structure's order.", "The formation energy is relative to bcc K, rhombohedral Sb, solid I₂ and F₂ molecules.", "Our list of phases has no other structure of this formula, so none was compared.", "The gap of a halide in r²SCAN is typically 25 to 35% too narrow, by our tests.", "With spin–orbit coupling a gap in r²SCAN is usually too narrow, so it needn't be nearer the real one than the gap without."], "values": {"formation_energy_eV_per_atom": -2.272, "energy_above_hull_meV_per_atom": 0, "cohesive_energy_eV_per_atom": 3.49, "band_gap_eV": 3.63, "gap_is_direct": false, "least_direct_gap_eV": 3.68, "density_g_per_cm3": 4.19, "volume_Å3_per_atom": 22.79, "magnetic_order": "none", "formation_energy_with_spin_orbit_eV_per_atom": -2.261, "band_gap_with_spin_orbit_eV": 3.4, "least_direct_gap_with_spin_orbit_eV": 3.46, "dimensions_of_bonding": 3, "is_polar": false, "nearest_neighbours_Å": {"Sb–F": 1.98, "K–F": 2.7, "Sb–I": 3.24}, "neighbours": {"K": "7 F at 2.70 to 3.21 Å, 3 I (1 at 3.62, 1 at 3.67 and 1 at 4.17 Å) and 3 Sb (1 at 3.97, 1 at 4.00 and 1 at 4.17 Å) [2 more F at 3.91 to 4.09 Å]", "Sb": "4 F (3 at 1.98 and 1 at 2.79 Å) and 2 I at 3.24 and 3.35 Å [1 more I at 3.90 Å]", "I": "2 Sb at 3.24 and 3.35 Å and 3 K (1 at 3.62, 1 at 3.67 and 1 at 4.17 Å)", "F1": "2 Sb at 1.98 and 2.79 Å and 2 K at 2.72 and 2.99 Å", "F2": "1 Sb at 1.98 Å and 3 K (1 at 2.77, 1 at 2.94 and 1 at 3.21 Å)", "F3": "1 Sb at 1.98 Å and 2 K at 2.70 and 2.76 Å"}, "shortest_distances_of_other_pairs_Å": {"Sb–Sb": 3.89}, "lowest_mixture_of_other_formulas": [{"formula": "KSbF4", "space_group": "Pmmn", "share_of_atoms": 0.75, "formation_energy_eV_per_atom": -2.741, "structure_is_from": "the Materials Project"}, {"formula": "K3Sb2I9", "space_group": "P2_1/c", "share_of_atoms": 0.194, "formation_energy_eV_per_atom": -0.967, "structure_is_by_analogy": true}, {"formula": "SbI3", "space_group": "R-3", "share_of_atoms": 0.056, "formation_energy_eV_per_atom": -0.385, "structure_is_from": "the Materials Project"}], "energy_above_that_mixture_meV_per_atom": -7}, "structure": {"cell": {"a": 4.441, "b": 7.738, "c": 9.194, "alpha": 109.52, "beta": 101, "gamma": 105.24}, "sites": [["K", "2i", 0.0221, 0.188, 0.3733], ["Sb", "2i", 0.2925, 0.6739, 0.2175], ["I", "2i", 0.4357, 0.2683, 0.0856], ["F", "2i", 0.2264, 0.2353, 0.6865], ["F", "2i", 0.2914, 0.6367, 0.4204], ["F", "2i", 0.3895, 0.9589, 0.3247]], "relaxed_in": "r²SCAN", "before_relaxation": {"source": "a calculated one from the Alexandria database", "space_group": "P-1", "cell": {"a": 4.501, "b": 7.695, "c": 9.4, "alpha": 108.88, "beta": 99.55, "gamma": 105.46}, "sites": [["K", "2i", 0.0316, 0.1982, 0.379], ["Sb", "2i", 0.302, 0.6711, 0.2167], ["I", "2i", 0.4405, 0.2672, 0.0796], ["F", "2i", 0.2239, 0.2408, 0.6888], ["F", "2i", 0.2836, 0.6209, 0.4142], ["F", "2i", 0.3961, 0.9607, 0.3219]]}}, "notes_on_the_results": {"notes": ["Through its 2 I and 4 F, Sb shares an edge with 1 Sb, and corners with 2 Sb (Sb–F–Sb 136°). That count leaves out K.", "The relaxed crystal is itself among the listed phases, one from Alexandria.", "No moments survive from a start with parallel spins.", "The band gap is indirect, from a point near k = (0.2, −0.17, 0.38) to a point near k = (−0.29, 0.2, 0.23). The least direct gap lies at a point near k = (−0.25, 0.15, 0.25). Here k is in the reciprocal axes of the conventional cell."]}, "run_times": {"relaxation_and_ground_state": ["The learned potential PET-MAD, first guess at the structure, which DFT may not use (12 atoms): 8 s on 4 vCPUs (AMD EPYC).", "Our DFT code, r²SCAN single point (12 atoms, 48 k-points, spin-polarised): 11 s on 16 vCPUs (Intel Xeon).", "Our DFT code, r²SCAN single point (12 atoms, 24 k-points): 7 s on 4 vCPUs (Intel Xeon).", "Our DFT code, r²SCAN relaxation, 2 runs (12 atoms): 12 s (168 k-points, 2 steps) and 14 s (48 k-points, 11 steps) on 16 vCPUs (Intel Xeon).", "Our DFT code, r²SCAN single point with band energies (12 atoms, 45 k-points, bands at 154 k-points): 13 s on 16 vCPUs (Intel Xeon).", "Our DFT code, r²SCAN single point with band energies (12 atoms, 45 k-points, bands at 38 k-points): 14 s on 4 vCPUs (Intel Xeon).", "Our DFT code, r²SCAN+SOC single point with band energies, 2 runs (12 atoms, 24 k-points): 7 s (bands at 12 k-points) and 13 s (with a search for the band edges over many further k-points) on 16 vCPUs (Intel Xeon).", "Together these used 21 vCPU-minutes."]}}